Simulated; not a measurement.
{"formula": "MoO3", "space_group": "P6/mmm", "property": "refractive index and optical absorption", "method": {"name": "r²SCAN by independent particles, moved to HSE06's gap, without excitons, local fields, phonons or spin–orbit coupling", "program": "dft", "known_error": "In our tests on 54 crystals with direct gaps over 1.2 eV, it missed the refractive index measured below the gap by 3% on average, while Abbe numbers were about a quarter too high, and absorption near the edge was often only half the measured."}, "caution": "The crystal's structure or ground state is in some doubt; see the notes after the results.", "structure": {"cell": {"a": 7.375, "c": 3.79}, "sites": [["Mo", "3f", 0.5, 0, 0], ["O", "3g", 0.5, 0, 0.5], ["O", "6l", 0.2149, 0.4298, 0]], "relaxed_in": "r²SCAN", "starting_structure": "a calculated one from the Alexandria database"}, "values": {"refractive_index_at_long_wavelengths": 2.87, "electronic_permittivity": 8.23, "refractive_index_at_589_nm": 4.01, "refractive_index_at_589_nm_by_polarisation": {"across c": 3.78, "along c": 4.46}, "birefringence_at_long_wavelengths": 0.164, "birefringence_at_589_nm": 0.675, "abbe_number": null, "onset_of_direct_absorption_at_1_per_μm_eV": 1.98, "onset_above_band_gap_eV": 1.09, "onset_of_direct_absorption_at_10_per_μm_eV": 2.04, "direct_absorption_at_589_nm_per_μm": 23, "efficiency_of_an_ideal_solar_cell_0.5_μm_thick_by_direct_absorption_percent": 9.1}, "measured": ["Measured on MoO3 (Pnma): electronic permittivity 5 (300 K, average over directions).", "Measured on MoO3 (Pnma): electronic permittivity 5.7.", "Measured on MoO3 (Pnma): refractive index 2.3."], "ground_state": {"method": "r²SCAN", "program": "dft", "energy_above_hull_meV_per_atom": 111, "magnetic_order": "none"}, "notes_on_the_results": {"notes": ["Every transition is moved up by 0.66 eV, which makes the least direct gap 1.65 eV, as in HSE06. The band gap in HSE06 is 0.89 eV, and without phonons nothing is absorbed between the two.", "The transition across r²SCAN's least direct gap, at M, is weak: its Kane energy 2|p|²/m is 0.03 eV, as a mean over polarisations (0.00 across c and 0.09 along c). The first transition at that point whose mean Kane energy is 1 eV or more lies 0.39 eV higher.", "Direct absorption that is under 1 per μm, but can still matter in a thick piece, begins at the least direct gap of 1.65 eV.", "Some polarisation reaches 1 per μm at 1.85 eV, and at 2.01 eV all of them do, a spread of 0.16 eV. By axis, it is first reached at 2.01 eV across c and 1.85 eV along c.", "Up to 9 eV, the mean ε₂, smoothed, has peaks of 8.1 at 2.3 eV, 15 at 3.9 eV and 2.1 at 7.1 eV.", "Light of 589 nm lies above the direct gap, so the index there is the real part of a complex one, which we haven't tested and which can change fast with the wavelength. The mean index doesn't rise from 656 nm to 486, where it is 3.62 and 3.07, so it has no Abbe number.", "Sunlight (AM1.5G) offers 52.1 mA/cm² above the band gap of 0.89 eV, of which a film 500 nm thick on a mirror, with no reflection at its front, absorbs 17.2 by direct transitions. With only the radiative loss of a perfect absorber with that gap, a film's efficiency would be 9.1%. With so indirect a gap a real film also absorbs with a phonon's help, as silicon does, and could be far more efficient.", "The onsets share the error of HSE06's gap. In our tests on 27 semiconductors to which it gave under 1 eV, HSE06 missed the measured gap by 0.2 eV on average.", "The remaining notes are on the crystal's structure and ground state.", "The crystal lies 111 meV per atom above another structure of this formula, one from the Materials Project in space group P2_1/c.", "Another structure of this formula, a measured one (COD 9014987) in space group Pnma, lies 83 meV per atom below the crystal.", "In r²SCAN, a gap as narrow as this crystal's is often half the real one, or less."]}, "run_times": {"this_property": ["HSE06 single point with band energies (12 atoms, 112 k-points, bands at 3 k-points): 17 s on 16 vCPUs (AMD EPYC).", "HSE06 single point (12 atoms, 112 k-points): 20 s on 16 vCPUs (AMD EPYC).", "r²SCAN single point with independent-particle optics, 2 runs (12 atoms, 225 k-points): 10 s (1 k-point for the optics, 32 empty bands) and 2.7 min (53 empty bands) on 4 vCPUs (AMD EPYC).", "Together these used 21 vCPU-minutes."]}}